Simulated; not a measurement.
{"formula": "CuI", "space_group": "F-43m", "property": "the optical frequencies, with the atoms that move in each", "method": {"name": "lattice dynamics at Γ, starting from the crystal as relaxed in PBE+D3", "program": "our DFT code", "run_in": "PBE+D3", "as_run": ["Our DFT code calculated the vibrations at Γ by perturbation theory in PBE+D3, for the relaxed crystal."], "in_general": "The harmonic frequencies at the zone centre of the primitive cell are calculated in the ground state's own method and magnetic order, for a metal or an insulator. They leave out the longitudinal shift, anharmonicity and the rest of the zone, so they can't show that a crystal is stable. Against 15 or more crystals' measurements, r²SCAN's and HSE06's highest frequency was typically 2 or 3% off, more if soft. Our DFT code gives the force constants, or VASP the forces on displaced atoms, from which our own scripts take them. The scripts impose the crystal's symmetry and the acoustic sum rule, and find the modes."}, "notes": ["Our DFT code calculated the vibrations at Γ by perturbation theory in PBE+D3, for the relaxed crystal."], "values": {"lowest_optical_vibration_at_Γ_in_cm⁻¹": 143, "highest_vibration_at_Γ_without_the_longitudinal_shift_in_cm⁻¹": 143}, "structure": {"cell": {"a": 5.971}, "sites": [["Cu", "4a", 0, 0, 0], ["I", "4c", 0.25, 0.25, 0.25]], "relaxed_in": "PBE+D3", "starting_structure": "a measured one from the Crystallography Open Database"}, "notes_on_the_results": {"notes": ["Optical vibrations at Γ in cm⁻¹: 143 (×3). Its kinetic energy is 67% Cu and 33% I. In a polar crystal these are the transverse frequencies.", "Each element's frequency in cm⁻¹, if one of its atoms moved in every primitive cell, all in step, with the other atoms held, as a root mean square over sites and directions: Cu 117 and I 83. The root mean square of all the frequencies at Γ, with the three acoustic ones as zero, is 101 cm⁻¹."]}, "run_times": {"this_calculation": ["Our DFT code, PBE+D3 DFPT Γ-point phonons with their ground state (2 atoms, 432 k-points): 4 s on 4 vCPUs (Intel Xeon)."]}}